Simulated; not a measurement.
{"formula": "V4CrMn5", "space_group": "P4/mmm", "property": "relaxed structure and formation energy", "method": {"name": "r²SCAN", "program": "dft", "known_error": "On magnetic metals in our tests, it missed measured formation enthalpies by 0.08 eV per atom and volumes by 2% on average. Its competing phases and elements may have used any of our builds. Put on one zero, their energies agreed within 0.13 meV per atom in nine of ten, but about one magnetic run in fifty ended in another state."}, "notes": ["A learned potential took the relaxation's first steps, and DFT finished it. No distortion of lower symmetry was looked for, except any that an order of spins or orbitals brings, so the crystal may be unstable against one.", "In our tests the cohesive energies of 22 transition metals missed by 0.4 eV per atom on average, and a compound carries its elements' errors in proportion.", "The states at the Fermi level are averaged over about 0.1 eV.", "A label such as V1 counts that element's sites, in the structure's order.", "The formation energy is relative to bcc V, antiferromagnetic bcc Cr and antiferromagnetic δ-Mn (lower in r²SCAN than its usual form).", "Our list of phases has no other structure of this formula, so none was compared.", "r²SCAN puts the magnetic metals Cr, Fe and Co too low in energy beside many of their compounds, so one that has been made can seem unstable, most of all where that element is among its competing phases. In our tests, the formation energies of CoSb, Co₂P, Zr₂Co, HfCo₂, FeGe, FeSi and Cr₃Si lay about 0.1 to 0.2 eV per atom above measured ones, but those of Pt's alloys with Cr or Fe (CrPt₃, FePt, FePt₃ and Fe₃Pt) lay about as far below.", "r²SCAN can give a metal moments that are too large, or that the real one lacks, and can choose the wrong order.", "r²SCAN's large moments on V or Mn made several metals' volumes over 5% too large in our tests."], "values": {"formation_energy_eV_per_atom": -0.185, "energy_above_hull_meV_per_atom": 6, "cohesive_energy_eV_per_atom": 4.02, "band_gap_eV": 0.0, "states_at_fermi_level_per_eV_per_atom": 0.55, "unenhanced_sommerfeld_coefficient_mJ_per_K2_per_mol_of_atoms": 1.3, "density_g_per_cm3": 6.52, "volume_Å3_per_atom": 13.51, "magnetic_order": "ferrimagnetic", "kind_of_order_is_decided_in_this_method": true, "net_moment_μB_per_formula_unit": 1.51, "dimensions_of_bonding": 3, "is_polar": false, "nearest_neighbours_Å": {"V–Mn": 2.58, "Cr–Mn": 2.63}, "neighbours": {"V1": "8 Mn (4 at 2.58 and 4 at 2.60 Å), 5 V (4 at 2.99 and 1 at 3.01 Å) and 1 Cr at 3.03 Å", "V2": "8 Mn at 2.59 Å and 6 V (4 at 2.99, 1 at 3.00 and 1 at 3.01 Å)", "Cr": "8 Mn at 2.63 Å, 4 Cr at 2.99 Å and 2 V at 3.03 Å", "Mn1": "8 V at 2.59 Å and 6 Mn at 2.99 Å", "Mn2": "4 V at 2.58 Å, 4 Cr at 2.63 Å and 5 Mn at 2.99 Å", "Mn3": "8 V (4 at 2.59 and 4 at 2.60 Å) and 6 Mn at 2.99 Å"}, "lowest_mixture_of_other_formulas": [{"formula": "V5CrMn6", "space_group": "Immm", "share_of_atoms": 0.9, "formation_energy_eV_per_atom": -0.199, "structure_is_from": "Alexandria"}, {"formula": "VMn2", "space_group": "I4/mmm", "share_of_atoms": 0.075, "formation_energy_eV_per_atom": -0.161, "structure_is_by_analogy": true}, {"formula": "Cr", "share_of_atoms": 0.025}], "energy_above_that_mixture_meV_per_atom": 6}, "structure": {"cell": {"a": 2.994, "c": 15.082}, "sites": [["V", "2g", 0, 0, 0.2011], ["V", "2g", 0, 0, 0.4007], ["Cr", "1a", 0, 0, 0], ["Mn", "1d", 0.5, 0.5, 0.5], ["Mn", "2h", 0.5, 0.5, 0.1033], ["Mn", "2h", 0.5, 0.5, 0.3014]], "relaxed_in": "r²SCAN", "before_relaxation": {"source": "a calculated one from the Open Quantum Materials Database", "space_group": "P4/mmm", "cell": {"a": 2.844, "c": 14.225}, "sites": [["V", "2g", 0, 0, 0.1993], ["V", "2g", 0, 0, 0.3998], ["Cr", "1a", 0, 0, 0], ["Mn", "1d", 0.5, 0.5, 0.5], ["Mn", "2h", 0.5, 0.5, 0.0978], ["Mn", "2h", 0.5, 0.5, 0.2984]]}}, "notes_on_the_results": {"notes": ["The hull is built from a list of measured and predicted phases of these elements, in the same method. Most of those were relaxed by a learned potential and then loosely by DFT, which in a few left the potential's cell as it was. Where a further search of such a phase's structure and magnetic order ended lower and lowers the hull, that result counts."]}, "run_times": {"relaxation_and_ground_state": ["The learned potential PET-OMat, first guess at the structure, which DFT may not use (10 atoms): 9 s on 4 vCPUs (Intel Xeon).", "r²SCAN single point, 2 runs (10 atoms, spin-polarised): 37 s (72 k-points) and 4.0 min (324 k-points, light settings) on 4 vCPUs (AMD EPYC).", "r²SCAN single point (10 atoms, 324 k-points, spin-polarised, light settings): 99 s on 16 vCPUs (AMD EPYC).", "r²SCAN relaxation, 2 runs (10 atoms, 324 k-points, spin-polarised): 18 s (7 steps) and 37 s (13 steps) on 16 vCPUs (AMD EPYC).", "r²SCAN single point, 86 runs (10 atoms, spin-polarised, light settings): from 16 s to 71 s (both of those: 324 k-points) on 4 vCPUs (AMD EPYC), summing to 53 min.", "r²SCAN single point, 3 runs (spin-polarised): from 14 s (10 atoms, 676 k-points) to 20 s (20 atoms, 200 k-points, light settings) on 16 vCPUs (AMD EPYC), summing to 49 s.", "r²SCAN single point with band energies (10 atoms, 676 k-points, bands at 169 k-points, spin-polarised): 24 s on 16 vCPUs (AMD EPYC).", "Together these used 4.9 vCPU-hours."]}}